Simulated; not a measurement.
{"formula": "Tb5Tl3", "space_group": "I4/mcm", "property": "magnetic ground state among collinear orders", "method": {"name": "r²SCAN", "program": "our DFT code", "known_error": "On metals with no moment on V to Ni or in an f shell in our tests, it told rightly whether a magnet has a net moment or is an antiferromagnet in 4 of 7, gave moments to 7 of 18 that have no magnetic order, and made weak magnets' moments several times too large. Its competing phases and elements may have used any of our builds. Put on one zero, their energies agreed within 0.13 meV per atom in nine of ten, but about one magnetic run in fifty ended in another state."}, "notes": ["The moments are spins alone, and a site's is that within a sphere whose radius is about 0.4 of its atom's shortest bond.", "A label such as Tb1 counts that element's sites, in the structure's order.", "The values with spin–orbit coupling rest on a further run, with no atom moved and the spins started along c. All the others leave it out. That run, and the one without it on the same k-points, are VASP's in r²SCAN, since our DFT code can't add it with our PAW files that hold 4f electrons in the core. VASP's hold them there too.", "The polarisation is averaged over about 0.1 eV.", "Tb is calculated as trivalent, with its 4f electrons held in the core, so their moment and levels are left out. Its PAW file is pslibrary's, regenerated with an added f projector that was set by agreement with VASP.", "The ground state's values with spin–orbit coupling are our DFT code's without it, plus the changes that VASP finds in r²SCAN, since our DFT code can't add it with our PAW files that hold 4f electrons in the core."], "caution": "Some of these results are doubtful; see the notes after them.", "values": {"magnetic_order_without_4f_moments": "ferromagnetic", "kind_of_order_is_decided_in_this_method": true, "net_moment_without_4f_moments_μB_per_formula_unit": 1.11, "magnetisation_without_4f_moments_T": 0.056, "site_moments_without_4f_moments_μB": {"Tb1": 0.12, "Tb2": 0.1, "Tl2": -0.03}, "spin_polarisation_at_fermi_level_percent_without_4f_moments": 56, "with_spin_orbit": {"net_spin_moment_without_4f_moments_μB_per_formula_unit": 1.07}, "without_it_on_the_same_k_points": {"net_spin_moment_without_4f_moments_μB_per_formula_unit": 1.04}, "list_of_orders": [{"order": "parallel spins", "energy_meV_per_magnetic_atom": 0}, {"order": "no moments", "energy_meV_per_magnetic_atom": 10.3}]}, "structure": {"cell": {"a": 12.106, "c": 6.231}, "sites": [["Tb", "4b", 0, 0.5, 0.25], ["Tb", "16k", 0.0836, 0.2167, 0], ["Tl", "4a", 0, 0, 0.25], ["Tl", "8h", 0.1597, 0.6597, 0]], "relaxed_in": "r²SCAN", "starting_structure": "a calculated one from the Materials Project"}, "ground_state": {"method": "r²SCAN", "program": "our DFT code", "energy_above_hull_meV_per_atom": 5}, "notes_on_the_results": {"notes": ["By their coarse meshes of k-points, the list's energies can be several meV off.", "Its only moments lie outside the 4f shells of Tb. The real crystal's order would be set by the 4f moments, which are left out.", "DFT often gives a metal weak moments, outside its 4f shells, that the real one lacks, so this one's may not be real. In the real crystal, ordered 4f spins can induce such weak moments, and set their order.", "This is the lowest state found from seven collinear starts. The list's distances and energies, per Tb, are from rougher runs with fewer k-points, on the structure relaxed from parallel spins. With the two compared states relaxed and with the full k-points, the best other state lies 7.1 meV per Tb higher.", "Its lanthanide's own metal may have a lower magnetic order or stacking than we have counted, which could raise the energy above the hull slightly."]}}